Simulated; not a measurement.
{"formula": "Ag2Ga4Al3", "space_group": "P-1", "property": "optical response and colour of a metal", "method": {"name": "r²SCAN", "program": "dft", "known_error": "In our tests on 21 metals, its reflectance near 633 nm missed the measured one by 4 percentage points in the median, but by 19 to 28 in copper, TiN and AuAl₂, and in an earlier test by 38 in VN."}, "notes": ["The spectrum is that of independent particles, without local fields or spin–orbit coupling. The free electrons' damping isn't calculated, but taken as 0.1 eV. The transitions between bands are smeared by 0.1 eV, and their lifetimes, which would smooth peaks and dips, are left out.", "A reflectance is a flat surface's at normal incidence, and the colour is that of its mirror reflection in daylight. They and ε are means over polarisations. The film is free-standing and has that mean ε, and the sunlight is AM1.5G. The sphere is far smaller than the wavelength, and a value for a range is a mean over photon energy.", "r²SCAN puts the filled d bands of Ag too high, so any transitions from them begin too low, in a true metal by some tenths of an eV.", "The lowest plasmon is taken as the first energy at which ε₁ rises through zero with an ε₂ under 2, or under 5 if that zero is sharp. The strongest peak of energy loss can lie far higher. Over 8 eV ε₁ often grazes zero, so the plasmon can be many eV wide, and another zero could have counted. Its energy hasn't been tested against measurement."], "values": {"unscreened_plasma_energy_of_free_electrons_eV": 6.73, "least_unscreened_plasma_energy_over_polarisations_eV": 6.24, "polarisation_of_plasmon_and_onset": "in the direction in which the crystal conducts best", "lowest_plasmon_eV": 13.78, "interband_onset_eV": null, "reflectance_percent": {"450 nm": 82, "550 nm": 80, "633 nm": 79, "650 nm": 79}, "permittivity_at_633_nm": {"ε1": -30, "ε2": 34}, "interband_ε2": {"0.5 eV": 157, "0.75 eV": 118, "1 eV": 84, "1.25 eV": 63, "1.5 eV": 46, "2 eV": 32, "3 eV": 11, "5 eV": 2.3}, "plasmonic_quality_−ε1/ε2_at_633_nm": 0.89, "colour_CIELAB": {"L*": 92, "a*": 0, "b*": -2, "C*": 2}, "sunlight_absorbed_by_an_opaque_piece_percent": 18, "daylight_through_a_10_nm_film_percent": 10, "width_of_hyperbolic_range_eV": 0.0, "absorption_of_a_small_sphere_in_water_um2_per_um3": {"400 to 700 nm": 5.7, "700 to 1350 nm": 1.8}, "mean_interband_ε2_from_800_to_2500_nm": 89}, "structure": {"cell": {"a": 4.498, "b": 4.737, "c": 8.379, "alpha": 90.98, "beta": 79.75, "gamma": 64.49}, "sites": [["Ag", "2i", 0.0012, 0.6488, 0.7118], ["Ga", "2i", 0.3583, 0.3274, 0.9478], ["Ga", "2i", 0.3564, -0.0235, 0.6717], ["Al", "1a", 0, 0, 0], ["Al", "2i", 0.2833, 0.7006, 0.3896]], "relaxed_in": "r²SCAN", "starting_structure": "a calculated one from the Alexandria database"}, "ground_state": {"method": "r²SCAN", "program": "dft", "energy_above_hull_meV_per_atom": 125, "magnetic_order": "none"}, "notes_on_the_results": {"notes": ["The free electrons' plasma energy is 6.73 eV (7.5 at 38° from b, 6.4 at 20° from c and 6.2 at 5° from a). The plasmon is given for light polarised in the direction in which the crystal conducts best. With the transitions between bands, the lowest plasmon lies at 13.78 eV, where that polarisation's ε₁ rises through zero and ε₂, with the free electrons' part, is 0.46.", "For light polarised in the direction in which the crystal conducts best, the ε₂ of the transitions between bands is already over 1 at 0.3 eV, the lowest energy that is looked at, so no onset is given. A clear window, in which it stays under 1 just above the plasmon, is looked for only where the plasmon lies under 5 eV.", "At 633 nm, by axis, ε is −42 + 28i at 23° from b, −28 + 37i at 38° from c and −20 + 36i at 45° from a. Depending on the polarisation, the reflectance runs from 75 to 85%, a contrast of 10 points.", "The absorption of a small sphere of it in water has no strong, clear peak between 0.5 and 5 eV, but rises to 85 μm² per μm³ by 5 eV. The sphere's plasmon needs ε₁ near −3.5 and a small ε₂."]}, "run_times": {"this_property": ["r²SCAN single point with independent-particle optics (9 atoms, 432 k-points, 216-point k-mesh for the optics, 98 bands, k·p interpolation between the k-points): 87 s on 16 vCPUs (Intel Xeon)."]}}